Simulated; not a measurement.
{"formula": "NiFeTeO6", "space_group": "P4_2nm", "property": "lattice thermal conductivity", "of": {"temperature_K": 600}, "method": {"name": "the phonons' Boltzmann equation with three-phonon, four-phonon and isotope scattering but none by spins, and wave-like tunnelling between branches, on forces from r²SCAN+U", "program": "The DFT code, phono3py 4.13 and FourPhonon 1.3, with our own scripts for the force constants", "known_error": "In our test of r²SCAN near 300 K on 44 crystals that are bonded in three dimensions, it lay typically 13% above single crystals' measured values and 50% above polycrystals', and one in ten was off by a factor of 2. None of those was a metal or a magnet, or held hydrogen."}, "notes": ["The crystal is taken as perfectly ordered, and any mixing of its elements on one kind of site, as in a solid solution, would usually lower the conductivity, and greatly if their masses differ widely.", "The conductivity is a mean over directions, for the perfect lattice as it is at 0 K, whether or not that survives to this temperature.", "The force constants were fitted to the forces in 40 randomly displaced supercells, without the long-range forces of Born charges, for which the crystal's gap in r²SCAN+U is too narrow.", "The forces are those of the antiferromagnetic state that was calculated, at 0 K. Heat that the spins carry is left out, and so is their scattering of phonons. That scattering would lower the lattice's part, above all where the spins are disordered. In our test at 300 K, MnF₂, MnO and MnTe, and NiO and Fe₂O₃ with a U, came out at 0.7 to 1.4 times their measured conductivities, but Cr₂O₃ at 3.4 times.", "The strongest bonds set the cubic forces' share, which says little of a loosely held atom.", "The carriers' medians are weighted by the heat that each mode carries, and that of the free path needn't be the product of the other two. These medians follow whichever modes still carry the heat, so more scattering can raise them.", "Branches are counted from the lowest at each wavevector.", "The phonons' mesh has 405 wavevectors, and a listed mode's share of the heat is that of all its equivalent wavevectors together. The modes nearest Γ also stand for the longer waves that the mesh misses, so their shares, and those of the lowest frequencies, depend on the mesh.", "Tunnelling between branches is in the conductivity, and is left out of the shares of the heat and of the medians.", "The heat capacity and the diffusivity too are the vibrations' alone.", "Wavevectors q are in the reciprocal axes of the conventional cell.", "The values leave out spin–orbit coupling.", "The remaining notes are on the crystal's structure and ground state.", "In our tests on oxides, the gap in r²SCAN with a U missed measured ones by 0.5 eV on average, and was about as often too wide as too narrow.", "r²SCAN+U can choose the wrong magnetic order, or give one to a crystal that really has none."], "caution": "The crystal's structure or ground state is in some doubt; see the notes after the results.", "values": {"conductivity_W_per_m_K": 6.0, "conductivity_by_axis_W_per_m_K": {"a": 5.7, "b": 5.7, "c": 6.6}, "isotopically_pure_conductivity_W_per_m_K": 6.1, "conductivity_in_100_nm_grains_W_per_m_K": 4.8, "conductivity_by_axis_within_one_100_nm_grain_W_per_m_K": {"a": 4.6, "b": 4.6, "c": 5.2}, "frequency_below_which_heat_is_carried_in_100_nm_grains_cm-1": {"50%": 108, "90%": 258}, "percent_of_heat_by_the_lowest_three_branches_in_100_nm_grains": 62, "lattice_thermal_diffusivity_mm2_per_s": 1.7, "isochoric_heat_capacity_MJ_per_m3_K": 3.62, "heat_carriers": {"median_free_path_nm": 16, "median_speed_km_per_s": 3.4, "median_lifetime_ps": 4.0, "percent_of_heat_capacity_that_carries_half_the_heat": 1.2}, "frequency_below_which_heat_is_carried_cm-1": {"50%": 93, "90%": 221}, "percent_of_heat_by_frequency_cm-1": {"0 to 50": 15, "50 to 100": 39, "100 to 150": 26, "150 to 200": 8, "200 to 250": 4, "250 to 300": 4, "over 300": 5}, "percent_of_heat_by_branch": {"1": 30, "2": 18, "3": 21, "4": 5, "5": 8, "6": 2, "7 to 54": 16}, "modes_that_carry_the_most_heat": [{"branch": 3, "at": "q = (1/9, 0, 1/5)", "equivalent_wavevectors": 8, "frequency_cm-1": 77, "speed_km_per_s": 6.9, "lifetime_ps": 7.7, "percent_of_heat": 4.6}, {"branch": 3, "at": "q = (0, 0, 1/5)", "equivalent_wavevectors": 2, "frequency_cm-1": 61, "speed_km_per_s": 8.0, "lifetime_ps": 19, "percent_of_heat": 4.2}, {"branch": 3, "at": "q = (1/9, 0, 0)", "equivalent_wavevectors": 4, "frequency_cm-1": 50, "speed_km_per_s": 6.2, "lifetime_ps": 13, "percent_of_heat": 3.8}, {"branch": 1, "at": "q = (1/9, 1/9, 0)", "equivalent_wavevectors": 4, "frequency_cm-1": 30, "speed_km_per_s": 2.7, "lifetime_ps": 61, "percent_of_heat": 2.9}, {"branch": 1, "at": "q = (1/9, 0, 1/5)", "equivalent_wavevectors": 8, "frequency_cm-1": 41, "speed_km_per_s": 3.7, "lifetime_ps": 15, "percent_of_heat": 2.5}, {"branch": 1, "at": "q = (1/9, 0, 0)", "equivalent_wavevectors": 4, "frequency_cm-1": 29, "speed_km_per_s": 3.6, "lifetime_ps": 23, "percent_of_heat": 2.2}, {"branch": 1, "at": "q = (2/9, 1/9, 1/5)", "equivalent_wavevectors": 16, "frequency_cm-1": 63, "speed_km_per_s": 4.0, "lifetime_ps": 7.1, "percent_of_heat": 2.1}, {"branch": 1, "at": "q = (2/9, 1/9, 0)", "equivalent_wavevectors": 8, "frequency_cm-1": 62, "speed_km_per_s": 5.2, "lifetime_ps": 7.0, "percent_of_heat": 1.9}], "heat_capacity_weighted_anharmonic_linewidth_percent_of_frequency": 2.9, "cubic_forces_at_classical_thermal_displacements_percent_of_harmonic": 22, "four_phonon_percent_of_heat_carrying_phonons_scattering": 6, "tunnelling_percent_of_conductivity": 9}, "structure": {"cell": {"a": 4.607, "c": 8.942}, "sites": [["Ni", "2a", 0, 0, 0], ["Fe", "2a", 0, 0, 0.3323], ["Te", "2a", 0, 0, 0.665], ["O", "4c", 0.1914, 0.1914, 0.5043], ["O", "4c", 0.1893, 0.1893, 0.8325], ["O", "4c", 0.1991, 0.1991, 0.1667]], "relaxed_in": "r²SCAN+U (U = 2.4 eV on Ni and 2.5 eV on Fe)", "starting_structure": "a calculated one from the Alexandria database"}, "ground_state": {"method": "r²SCAN+U", "program": "dft", "energy_above_hull_meV_per_atom": 49, "magnetic_order": "antiferromagnetic", "kind_of_order_is_decided_in_this_method": false}, "notes_on_the_results": {"notes": ["The conductivity would be 6% higher without four-phonon scattering, and 1% higher in the relaxation-time approximation.", "Our own correction for the longest sound waves, which phono3py's mesh samples poorly, gives 11% of the conductivity.", "The grains' walls are taken to scatter every phonon. The conductivity in grains includes 0.57 W/(m K) of tunnelling, which was calculated again with the walls' scattering added to the modes' widths. The values by axis within one grain include tunnelling.", "Tunnelling isn't calculated again for the mean values without four-phonon scattering and with one isotope of each element, but is held at 0.57 W/(m K).", "By the fitted force constants, the lowest optical mode at Γ is 113 cm⁻¹, moving the atoms mostly perpendicular to c, with 55% of its kinetic energy on Te, 28% on Fe and 16% on O; and the lowest mode of the waves that double the cell, at Z, is 60 cm⁻¹, moving the atoms mostly perpendicular to c, with 41% of its kinetic energy on Te, 26% on O, 18% on Fe and 16% on Ni. A mode can be low because its atoms are heavy, so these shares needn't show which atom is held most loosely.", "A separate calculation of its harmonic spectrum, by frozen waves, found no imaginary mode at its own wavevectors.", "The remaining notes are on the crystal's structure and ground state.", "The ground state's band edges weren't searched for again with spin–orbit coupling, so its gap with that may be too wide."]}, "run_times": {"this_property": ["Drawing of randomly displaced supercells: 3 s on 4 vCPUs (AMD EPYC).", "r²SCAN+U single point, 42 runs (spin-polarised): from 2.9 min (108 atoms, 18 k-points) to 16 min (180 atoms, 16 k-points) on 16 vCPUs, summing to 5.1 h.", "r²SCAN+U single point, 2 runs (180 atoms, 48 k-points, spin-polarised): 21 to 24 min each on 32 vCPUs (Intel Xeon).", "phono3py and FourPhonon, phonon Boltzmann transport with three-phonon scattering and randomly sampled four-phonon processes, after a fit of force constants to given forces (18 atoms, 405 three-phonon q-points): 2.5 min on 16 vCPUs (Intel Xeon).", "Together these used 107 vCPU-hours."]}}